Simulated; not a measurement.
{"formula": "LaScCu2", "space_group": "R-3m", "property": "Bader charges", "method": {"name": "r²SCAN, with Bader's analysis of the density", "program": "our DFT code", "known_error": "In our tests on over 100 crystals, our DFT code's and VASP's mean charges of an element differed by 0.01 e in the median, and by about 0.3 e at most, in perchlorates, where our DFT code's match a calculation with all the electrons."}, "notes": ["A Bader charge is not an oxidation state: in a salt it's usually smaller, and in an alloy it also counts how the atoms share the space.", "Our own script averages the atoms' charges, and gives any maximum of the density on a bond between two like atoms of a non-metal or metalloid to those atoms.", "Electrons between the atoms, as in an electride, count as an atom's unless the density has a maximum there."], "structure": {"cell": {"a": 4.596, "c": 14.325}, "sites": [["La", "3a", 0, 0, 0], ["Sc", "3b", 0, 0, 0.5], ["Cu", "6c", 0, 0, 0.203]], "relaxed_in": "r²SCAN", "starting_structure": "a calculated one from the Alexandria database"}, "values": {"mean_charges_e": {"La": 1.27, "Sc": 1.3, "Cu": -1.28}, "mean_basin_volumes_Å3": {"La": 24.9, "Sc": 14.6, "Cu": 23.9}}, "ground_state": {"method": "r²SCAN", "program": "our DFT code", "energy_above_hull_meV_per_atom": 62, "magnetic_order": "none"}, "run_times": {"this_property": ["Our DFT code, r²SCAN single point with Bader charges (4 atoms, 2,700 k-points): 41 s on 4 vCPUs (AMD EPYC)."]}}